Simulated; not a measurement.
{"formula": "Pd8SiTe2", "space_group": "C2/m", "property": "relaxed structure and formation energy", "method": {"name": "r²SCAN", "program": "dft", "known_error": "On alloys and other crystals with few anions or none in our tests, it missed measured formation enthalpies by 0.05 eV per atom and volumes by 1.5% on average. Its competing phases and elements may have used any of our builds. Put on one zero, their energies agreed within 0.13 meV per atom in nine of ten, but about one magnetic run in fifty ended in another state."}, "notes": ["A learned potential took the relaxation's first steps, and DFT finished it. No distortion of lower symmetry was looked for, except any that an order of spins or orbitals brings, so the crystal may be unstable against one.", "The values with spin–orbit coupling rest on a further run, with no atom moved. All the others leave it out.", "The hull is built from a list of measured and predicted phases of these elements, in the same method. Most of those were relaxed by a learned potential and then loosely by DFT, which in a few left the potential's cell as it was.", "In our tests the cohesive energies of 22 transition metals missed by 0.4 eV per atom on average, and a compound carries its elements' errors in proportion.", "The states at the Fermi level are averaged over about 0.1 eV.", "A label such as Pd1 counts that element's sites, in the structure's order.", "Our list of phases has no other structure of this formula, so none was compared."], "values": {"formation_energy_eV_per_atom": -0.372, "energy_above_hull_meV_per_atom": 43, "cohesive_energy_eV_per_atom": 4.19, "band_gap_eV": 0.0, "states_at_fermi_level_per_eV_per_atom": 0.34, "unenhanced_sommerfeld_coefficient_mJ_per_K2_per_mol_of_atoms": 0.8, "density_g_per_cm3": 10.39, "volume_Å3_per_atom": 16.49, "magnetic_order": "none", "formation_energy_with_spin_orbit_eV_per_atom": -0.362, "band_gap_with_spin_orbit_eV": 0.0, "states_at_fermi_level_with_spin_orbit_per_eV_per_atom": 0.34, "dimensions_of_bonding": 3, "is_polar": false, "nearest_neighbours_Å": {"Pd–Si": 2.48, "Pd–Te": 2.64}, "neighbours": {"Pd1": "1 Si at 2.48 Å, 2 Te at 2.68 Å and 7 Pd at 2.74 to 3.21 Å", "Pd2": "1 Si at 2.51 Å, 3 Te (1 at 2.67 and 2 at 2.82 Å) and 8 Pd at 2.76 to 3.21 Å", "Pd3": "3 Te (1 at 2.65 and 2 at 2.84 Å) and 8 Pd at 2.90 to 3.10 Å", "Pd4": "2 Si at 2.50 Å, 1 Te at 2.64 Å and 7 Pd at 2.68 to 2.91 Å [1 more Te at 3.38 Å]", "Si": "8 Pd (2 at 2.48, 4 at 2.50 and 2 at 2.51 Å)", "Te": "9 Pd at 2.64 to 2.84 Å"}, "lowest_mixture_of_other_formulas": [{"formula": "Pd3Si", "space_group": "Pnma", "share_of_atoms": 0.364, "formation_energy_eV_per_atom": -0.608, "structure_is_from": "the Materials Project"}, {"formula": "Pd3Te2", "space_group": "R32", "share_of_atoms": 0.325, "formation_energy_eV_per_atom": -0.398, "structure_is_from": "OQMD"}, {"formula": "Pd5Te", "space_group": "C2/m", "share_of_atoms": 0.312, "formation_energy_eV_per_atom": -0.208, "structure_is_by_analogy": true}], "energy_above_that_mixture_meV_per_atom": 43}, "structure": {"cell": {"a": 14.302, "b": 4.23, "c": 6.536, "beta": 113.44}, "sites": [["Pd", "4i", 0.0818, 0, 0.4139], ["Pd", "4i", 0.1643, 0, 0.9475], ["Pd", "4i", 0.3122, 0, 0.7223], ["Pd", "4i", 0.4708, 0, 0.1713], ["Si", "2a", 0, 0, 0], ["Te", "4i", 0.3282, 0, 0.3314]], "relaxed_in": "r²SCAN", "before_relaxation": {"source": "a calculated one from the Alexandria database", "space_group": "C2/m", "cell": {"a": 14.323, "b": 4.297, "c": 6.576, "beta": 113.76}, "sites": [["Pd", "4i", 0.083, 0, 0.416], ["Pd", "4i", 0.1636, 0, 0.9461], ["Pd", "4i", 0.3105, 0, 0.7226], ["Pd", "4i", 0.4718, 0, 0.1736], ["Si", "2a", 0, 0, 0], ["Te", "4i", 0.3284, 0, 0.3324]]}}, "notes_on_the_results": {"notes": ["Through its 2 Te, Pd1 shares edges with 2 Pd, and corners with 12 Pd (Pd–Te–Pd 67 to 149°). Through their 3 Te, Pd2 and Pd3 each share edges with 4 Pd, and corners with 16 Pd (Pd–Te–Pd 61 to 149°). Through its 1 Te, Pd4 shares corners with 8 Pd (Pd–Te–Pd 61 to 139°). That count leaves out Si.", "The formation energy is relative to fcc Pd (ferromagnetic in r²SCAN, unlike the real metal; the moments lower that metal by about 10 meV per Pd atom), diamond Si and trigonal Te.", "No lower state came from starting with parallel spins."]}, "run_times": {"relaxation_and_ground_state": ["The learned potential PET-MAD, first guess at the structure, which DFT may not use (11 atoms): 13 s on 4 vCPUs (AMD EPYC).", "r²SCAN single point, 2 runs (11 atoms): 14 s (192 k-points, light settings) and 16 s (60 k-points, spin-polarised) on 4 vCPUs (Intel Xeon).", "r²SCAN single point, 3 runs (11 atoms): from 11 s (512 k-points) to 46 s (192 k-points, spin-polarised, light settings) on 16 vCPUs, summing to 78 s.", "r²SCAN relaxation (11 atoms, 225 k-points, 7 steps): 15 s on 16 vCPUs (AMD EPYC).", "r²SCAN single point with band energies (11 atoms, 243 k-points, bands at 368 k-points): 11 s on 16 vCPUs (AMD EPYC).", "r²SCAN single point with density of states (11 atoms, 135 k-points, 1,080-point k-mesh for the density of states): 10 s on 16 vCPUs (AMD EPYC).", "r²SCAN+SOC single point with density of states (11 atoms, 135 k-points, 1,080-point k-mesh for the density of states): 41 s on 16 vCPUs (AMD EPYC).", "Together these used 44 vCPU-minutes."]}}